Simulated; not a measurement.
{"formula": "NdAu2Al2", "space_group": "P4/nmm", "property": "Bader charges", "method": {"name": "r²SCAN, with Bader's analysis of the density", "program": "our DFT code", "known_error": "In our tests on ten compounds of lanthanides with 4f in the core, our DFT code's charge on the lanthanide was 0.03 to 0.08 e higher than VASP's, and no other element's differed by more."}, "notes": ["Sites are numbered by element in the order of the structure's list, and are given only where an element's atoms differ by 0.05 e or more.", "A Bader charge is not an oxidation state: in a salt it's usually smaller, and in an alloy it also counts how the atoms share the space.", "Our own script averages the atoms' charges, and gives any maximum of the density on a bond between two like atoms of a non-metal or metalloid to those atoms.", "Electrons between the atoms, as in an electride, count as an atom's unless the density has a maximum there.", "The values leave out spin–orbit coupling.", "The remaining notes are on the crystal's structure and ground state.", "Nd is calculated as trivalent, with its 4f electrons held in the core, so their moment and levels are left out. Its PAW file is pslibrary's, regenerated with an added f projector that was set by agreement with VASP.", "The ground state's values with spin–orbit coupling are our DFT code's without it, plus the changes that VASP finds in r²SCAN, since our DFT code can't add it with our PAW files that hold 4f electrons in the core."], "values": {"mean_charges_e": {"Nd": 1.62, "Au": -2.45, "Al": 1.64}, "charges_of_unlike_sites_e": {"Au1": -1.85, "Au2": -3.05}, "mean_basin_volumes_Å3": {"Nd": 20.5, "Au": 31.5, "Al": 8.7}}, "structure": {"origin_choice": 2, "cell": {"a": 4.394, "c": 10.445}, "sites": [["Nd", "2c", 0.25, 0.25, 0.2493], ["Au", "2a", 0.75, 0.25, 0], ["Au", "2c", 0.25, 0.25, 0.6303], ["Al", "2b", 0.75, 0.25, 0.5], ["Al", "2c", 0.25, 0.25, 0.8695]], "relaxed_in": "r²SCAN", "starting_structure": "a calculated one from the Materials Project"}, "ground_state": {"method": "r²SCAN", "program": "our DFT code", "energy_above_hull_meV_per_atom": 0, "magnetic_order_without_4f_moments": "none"}, "run_times": {"this_property": ["Our DFT code, r²SCAN single point with Bader charges (10 atoms, 432 k-points): 44 s on 4 vCPUs (AMD EPYC)."]}}